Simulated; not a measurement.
{"formula": "Al6C3N2", "space_group": "R-3m", "property": "point defect", "of": {"defect": "Al vacancy", "site": ["Al", "6c", 0, 0, 0.3087]}, "method": {"name": "HSE06 supercell at one k-point, with the atoms held where r²SCAN left them after a search in PBEsol, and corrected for its size", "program": "VASP 6.6.1, with our DFT code for the band gap and the permittivities, and pydefect 0.10.1 for the correction", "known_error": "This sort of defect wasn't checked systematically, but donors' levels deeper than 0.1 eV were 0.3 eV from measured ones on average, and anion vacancies' 0.5 eV; those tests had no host whose gap r²SCAN closes."}, "notes": ["At a charge of −1 or above, the vacancy's holes can bond the anions around it in many ways. So further starting structures brought those anions together, or moved one towards the empty site. The most promising new structures, if any, were also relaxed in r²SCAN, and count where it finds them clearly lower. A still lower one isn't ruled out."], "caution": "Some of these results are doubtful; see the notes after them.", "values": {"host_band_gap_eV": 0.41}, "structure": {"cell": {"a": 3.257, "c": 40.257}, "sites": [["Al", "6c", 0, 0, 0.0873], ["Al", "6c", 0, 0, 0.1893], ["Al", "6c", 0, 0, 0.3087], ["C", "3a", 0, 0, 0], ["C", "6c", 0, 0, 0.1349], ["N", "6c", 0, 0, 0.2636]], "relaxed_in": "r²SCAN", "starting_structure": "a measured one from the Crystallography Open Database"}, "ground_state": {"method": "r²SCAN", "program": "our DFT code", "energy_above_hull_meV_per_atom": 101, "magnetic_order": "none"}, "notes_on_the_results": {"notes": ["Charges from +1 to −3 were calculated, in a supercell of 99 atoms whose images lie 9.8 Å apart. There, at one mean-value k-point, away from Γ, VASP relaxed 14 defect structures with PBEsol, and then, with r²SCAN, the best at each charge that the defect held. A relaxation stops, often at its first step in the second functional, once it is predicted to gain under 4 meV more in the first or 8 meV in the second, and that gain is counted. One that runs out of steps may have up to 50 meV left. The size correction (after Kumagai and Oba) uses a static permittivity of 12.2 to 13.2 by axis, from our DFT code's perturbation theory with r²SCAN. That functional gives this crystal next to no gap, so the permittivity is a rough one, from a coarse k-mesh that avoids the points of high symmetry, and with the response to a field in HSE06. Of three sites it is on the one that is lowest at a charge of −3, by 4.38 and 5.89 eV in PBEsol. Its other charges were started only there, and on another site its levels may differ.", "VASP then ran HSE06 on two of the defect's structures and on the perfect cell, with the atoms held. Those are the states that were stable in r²SCAN or might become so, and the hybrid hasn't tested any other charge. The valence-band top is the perfect cell's highest level, moved by r²SCAN's step from its k-point to the true top, and the gap of 0.4 eV is HSE06's by our DFT code.", "As the Fermi level rises through the gap, the defect's charge seems to go from 0 to −1, then −2, then −3. (0/−1) isn't settled: at a charge of 0, a further hole may well be held like the one before it, but this method can't show by how much. (−1/−2) isn't settled: at a charge of −1, a further hole may well be held like the one before it, but this method can't show by how much. (−2/−3) isn't settled: at a charge of −2, no state was found that holds its hole, but with a calculated band mass of 1.9 free-electron masses that would be bound too tightly for a hydrogen-like model. It isn't known whether the defect can turn positive.", "Counting from the valence-band top, the study from r²SCAN's energies, in the same gap, has (0/−1) not settled; (−1/−2) not settled; (−2/−3) not settled. Not all of that study's levels are settled.", "At a charge of −3, its nearest N (at first 1.81 Å away) moves about 0.2 Å outwards, and its 3 nearest C (at first 2.13 Å away) move about 0.15 Å outwards.", "In HSE06 some of the charge is in a band at a charge of −2, so that state is left out.", "These further numbers aren't settled. A state at a charge of −2 isn't counted, since some of the charge is in a band. If it is counted, then by HSE06's own states, at −2 and −3, (−2/−3) lies 0.12 eV below the conduction-band bottom. The energy of so spread a hole depends on the cell. At its one k-point, the perfect crystal's highest filled level lies 0.12 eV below the valence-band top, and the hole gains up to 0.12 eV by exchange with itself.", "With so narrow a gap in r²SCAN the bands are far from parabolic, so the band mass is rough, and so is a shallow level's depth.", "In r²SCAN the crystal's bands meet or nearly do, so its step to the valence-band top is rough.", "The remaining notes are on the crystal's structure and ground state.", "The ground state's bands, in r²SCAN, touch or overlap only slightly, and that functional can close a real gap."]}, "run_times": {"this_property": ["Our DFT code, r²SCAN single point (11 atoms, 100 k-points): 5 s on 4 vCPUs (AMD EPYC).", "Our DFT code, HSE06 single point (11 atoms, 128 k-points): 14 s on 16 vCPUs (AMD EPYC).", "Our DFT code, r²SCAN single point with band energies (11 atoms, 196 k-points, bands at 4 k-points): 6 s on 4 vCPUs (AMD EPYC).", "Our DFT code, r²SCAN DFPT permittivity and Born charges with their ground state (11 atoms, 100 k-points): 41 s on 16 vCPUs (AMD EPYC).", "Our DFT code, HSE06 DFPT permittivity and Born charges with their ground state (11 atoms, 100 k-points): 31 min on 16 vCPUs (AMD EPYC).", "Our DFT code, r²SCAN DFPT Γ-point phonons with their ground state (11 atoms, 100 k-points): 2.1 min on 16 vCPUs (AMD EPYC).", "pydefect, finite-size charge corrections, 18 runs: 2 to 3 s each on 4 vCPUs (AMD EPYC), summing to 45 s.", "Its runs, timed or not, include those on the perfect crystal, and the semilocal search for the defect's structures."]}}